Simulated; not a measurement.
{"guest": "Nb", "face": "TiN(100)", "about": "Nb in place of Ti, from the face inwards. That bears on whether it gathers at the face of a growing film of TiN, or is buried in it.", "method": "Plane-wave PAW DFT in VASP 6.6.1, with its usual datasets at 450 eV. rev-vdW-DF2 made the structures, from the proposals of the learned potential PET-MAD. RPBE, BEEF-vdW and r²SCAN+rVV10 are single points on those, with all lengths scaled to each one's own lattice. The face is an ideal one, in a small cell with no other defect, and energies are electronic unless they say otherwise. The slab is Ti48N48, 10.6 Å thick with its lowest 32 atoms held, in a cell of 0.72 nm² by 24.1 Å. Its k-mesh is 3×3 for structures and 4×4 shifted for energies, which are extrapolated from a Gaussian smearing of 0.2 eV, and have a dipole correction. The slab's runs have no spin, and each state was tested for a magnet from one start in rev-vdW-DF2. Against rev-vdW-DF2's, lengths are +1.1% in RPBE, +0.6% in BEEF-vdW, +0.0% in r²SCAN+rVV10. The guest is counted from solid Nb, and the atom that it replaces from solid Ti, which needn't be in equilibrium with this compound.", "search": "One Ti atom was replaced in each of 3 of its planes. At each site, PET-MAD relaxed 32 starts up to 1.5 Å off the site, and DFT the lowest one or two that stayed within 2.4 Å of it and left the other atoms on theirs. Any structure in which whole planes of the film had slid was set aside, even if lower, since these values are for the unfaulted film. The guest may be lower between the atoms, on top of the face, or where a neighbour has filled the site, none of which is sought here, and nor is any barrier.", "known_errors": ["Our check against measurements, mostly quoted ones, had only lone atoms in pure metals, with no halogen and only two on a lattice site. It added the interstitials' zero-point energies. For the deepest H's energy against the enthalpy of solution in the bulk, in 14 cases (H), rev-vdW-DF2 was off by a mean 0.11 eV (24% of their mean size), and by 21% in the changes between them, which met our mark. The first figure is 42% in RPBE, 52% in BEEF-vdW and 23% in r²SCAN+rVV10. For the face's state against the deepest, beside the enthalpy of segregation, in 15 cases (C, S, Si and H), rev-vdW-DF2 was off by a mean 0.29 eV (23% of their mean size), and by 56% in the changes between them, which missed our mark. The first figure is 25% in RPBE, 25% in BEEF-vdW and 30% in r²SCAN+rVV10. Those on a lattice site were off by 0.70 eV (50%) and 0.75 eV (79%), against measurements that we had marked beforehand as weak.", "In random samples, the differences between a case's states and tops moved by a mean 0.01 eV (1% of their mean size) and at most 0.10 eV, in 174 cases, with two more k-points each way in rev-vdW-DF2. Lone atoms' formation energies then moved by a mean 0.01 eV (1% of their mean size) and at most 0.14 eV, in 171 cases. The Bader charges' grid wasn't tested.", "Our DFT code, a second code with its own datasets, differed on the energies between states and tops by a mean 0.02 eV (1% of their mean size) and at most 0.14 eV, in 122 cases, and in r²SCAN+rVV10 by a mean 0.02 eV (1% of their mean size) and at most 0.15 eV, in 122 cases. It didn't repeat the formation energies.", "On lattice sites, a larger slab moved those differences in rev-vdW-DF2 by a mean 0.11 eV (13% of their mean size) and at most 0.53 eV, in 18 cases, and the formation energies by a mean 0.09 eV (5% of their mean size) and at most 0.59 eV, in 20 cases.", "Between the atoms, a larger slab moved those differences in rev-vdW-DF2 by a mean 0.08 eV (4% of their mean size) and at most 0.37 eV, in 9 cases, and the formation energies by a mean 0.05 eV (4% of their mean size) and at most 0.20 eV, in 9 cases.", "With three times the starts, on the same potential, 1 of 119 states and 1 of 15 tops were new or over 0.05 eV lower."], "sites": [{"site_under_the_outermost_atoms_Å": 0.2, "the_guest_lies": "in the site", "formation_energy_eV": {"rev-vdW-DF2": 1.33, "RPBE": 1.22, "BEEF-vdW": 1.3, "r²SCAN+rVV10": 1.44, "range": "0.22 eV, 17% of their mean size", "signs": "agree"}, "energy_over_that_at_4.2_Å_eV": {"signs": "agree"}, "in_rev-vdW-DF2": {"move_off_the_site_Å": 0.01, "height_over_the_clean_face's_outermost_atoms_Å": -0.16, "nearest_neighbours_Å": {"N": [2.02, 2.16, 2.16, 2.16, 2.16], "Ti": [2.94, 2.94, 2.94, 2.94, 3.02, 3.02, 3.02, 3.02]}, "bader_charge_e": 1.82, "largest_move_of_a_film_atom_Å": 0.05, "it_and_its_neighbours_Å": "Nb 0.00 0.00 -0.16; N 0.00 0.00 -2.18; N 2.15 0.00 0.04; N 0.00 2.15 0.04; N -2.15 0.00 0.04; N 0.00 -2.15 0.04; Ti 2.12 0.00 -2.19; Ti 0.00 2.12 -2.19; Ti -2.12 0.00 -2.19; Ti 0.00 -2.12 -2.19; Ti -2.13 2.13 -0.17; Ti 2.13 2.13 -0.17; Ti -2.13 -2.13 -0.17; Ti 2.13 -2.13 -0.17"}}, {"site_under_the_outermost_atoms_Å": 2.2, "the_guest_lies": "in the site", "formation_energy_eV": {"rev-vdW-DF2": 1.51, "RPBE": 1.41, "BEEF-vdW": 1.48, "r²SCAN+rVV10": 1.63, "range": "0.22 eV, 15% of their mean size", "signs": "agree"}, "energy_over_that_at_4.2_Å_eV": {"signs": "too near zero to tell"}, "in_rev-vdW-DF2": {"move_off_the_site_Å": 0.03, "height_over_the_clean_face's_outermost_atoms_Å": -2.17, "nearest_neighbours_Å": {"N": [2.16, 2.16, 2.16, 2.16, 2.17, 2.26], "Ti": [2.93, 2.93, 2.93, 2.93, 2.97, 2.97, 2.97, 2.97, 2.99, 2.99, 2.99, 2.99]}, "bader_charge_e": 1.64, "largest_move_of_a_film_atom_Å": 0.09, "it_and_its_neighbours_Å": "Nb 0.00 0.00 -2.17; N -2.16 0.00 -2.13; N 2.16 0.00 -2.13; N 0.00 -2.16 -2.13; N 0.00 2.16 -2.13; N 0.00 0.00 -4.34; N 0.00 0.00 0.09; Ti 2.12 0.00 -0.15; Ti 0.00 -2.12 -0.15; Ti -2.12 0.00 -0.15; Ti 0.00 2.12 -0.15; Ti 2.13 0.00 -4.25; Ti 0.00 -2.13 -4.25; Ti 0.00 2.13 -4.25; Ti -2.13 0.00 -4.25; Ti 2.12 -2.12 -2.19; Ti -2.12 -2.12 -2.19; Ti 2.12 2.12 -2.19; Ti -2.12 2.12 -2.19"}}, {"site_under_the_outermost_atoms_Å": 4.2, "the_guest_lies": "in the site", "formation_energy_eV": {"rev-vdW-DF2": 1.52, "RPBE": 1.43, "BEEF-vdW": 1.5, "r²SCAN+rVV10": 1.66, "range": "0.23 eV, 15% of their mean size", "signs": "agree"}, "in_rev-vdW-DF2": {"move_off_the_site_Å": 0.02, "height_over_the_clean_face's_outermost_atoms_Å": -4.22, "nearest_neighbours_Å": {"N": [2.16, 2.16, 2.16, 2.16, 2.16, 2.17], "Ti": [2.94, 2.94, 2.94, 2.94, 3.0, 3.0, 3.0, 3.0, 3.04, 3.04, 3.04, 3.04]}, "bader_charge_e": 1.76, "largest_move_of_a_film_atom_Å": 0.07, "it_and_its_neighbours_Å": "Nb 0.00 0.00 -4.22; N 0.00 0.00 -2.07; N 0.00 2.16 -4.29; N 2.16 0.00 -4.29; N -2.16 0.00 -4.29; N 0.00 -2.16 -4.29; N 0.00 0.00 -6.39; Ti 0.00 2.12 -2.19; Ti 2.12 0.00 -2.19; Ti -2.12 0.00 -2.19; Ti 0.00 -2.12 -2.19; Ti 2.12 -2.12 -4.24; Ti -2.12 -2.12 -4.24; Ti 2.12 2.12 -4.24; Ti -2.12 2.12 -4.24; Ti 0.00 -2.13 -6.40; Ti 2.13 0.00 -6.40; Ti -2.13 0.00 -6.40; Ti 0.00 2.13 -6.40"}}], "doubts": ["Some of these results are doubtful; see the notes after them."], "notes_on_the_results": {"doubts": ["The state at 2.2 Å may be a magnet, as its test with spin gave no usable energy.", "The state at 4.2 Å may be a magnet, as its test with spin gave no usable energy."]}, "run_times": ["rev-vdW-DF2 single points on a crystal at several volumes in VASP, 3 runs (1 to 2 atoms): 382 to 539 s each on 16 vCPUs (AMD EPYC).", "RPBE single points on a crystal at several volumes in VASP, 3 runs (1 to 2 atoms): 25 to 63 s each on 16 vCPUs (AMD EPYC, Intel Xeon).", "BEEF-vdW single points on a crystal at several volumes in VASP, 3 runs (1 to 2 atoms): 380 to 542 s each on 16 vCPUs (AMD EPYC).", "r²SCAN+rVV10 single points on a crystal at several volumes in VASP, 3 runs (1 to 2 atoms): 96 to 160 s each on 16 vCPUs (AMD EPYC).", "a search with the learned potential PET-MAD, 4 runs (96 atoms): 50 to 112 s each on 16 vCPUs (AMD EPYC).", "rev-vdW-DF2 relaxation of a slab in VASP, with the learned potential PET-MAD choosing the steps, 5 runs (96 atoms): 2,058 to 4,215 s each on 16 vCPUs (AMD EPYC, Intel Xeon).", "rev-vdW-DF2 single point on a slab in VASP, with Bader's charges by critic2, 4 runs (96 atoms): 1,274 to 2,051 s each on 16 vCPUs (AMD EPYC, Intel Xeon).", "RPBE, BEEF-vdW and r²SCAN+rVV10 single points on a slab in VASP, 4 runs (96 atoms): 3,778 to 8,527 s each on 16 vCPUs (AMD EPYC, Intel Xeon).", "rev-vdW-DF2 test for spin in VASP, 4 runs (96 atoms): 13,546 to 17,338 s each on 16 vCPUs (AMD EPYC, Intel Xeon)."]}